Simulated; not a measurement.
{"formula": "ZrTi5Co4", "space_group": "P4/mmm", "property": "relaxed structure and formation energy", "method": {"name": "r²SCAN", "program": "dft", "known_error": "On magnetic metals in our tests, it missed measured formation enthalpies by 0.08 eV per atom and volumes by 2% on average. Its competing phases and elements may have used any of our builds. Put on one zero, their energies agreed within 0.13 meV per atom in nine of ten, but about one magnetic run in fifty ended in another state."}, "notes": ["A learned potential took the relaxation's first steps, and DFT finished it. No distortion of lower symmetry was looked for, except any that an order of spins or orbitals brings, so the crystal may be unstable against one.", "The hull is built from a list of measured and predicted phases of these elements, in the same method. Most of those were relaxed by a learned potential and then loosely by DFT, which in a few left the potential's cell as it was.", "In our tests the cohesive energies of 22 transition metals missed by 0.4 eV per atom on average, and a compound carries its elements' errors in proportion.", "The states at the Fermi level are averaged over about 0.1 eV.", "A label such as Ti1 counts that element's sites, in the structure's order.", "The formation energy is relative to ω-Zr (lower in r²SCAN than its usual form), ω-Ti (lower in r²SCAN than its usual form) and ferromagnetic fcc Co (lower in r²SCAN than its usual form).", "Our list of phases has no other structure of this formula, so none was compared.", "r²SCAN puts the magnetic metals Cr, Fe and Co too low in energy beside many of their compounds, so one that has been made can seem unstable, most of all where that element is among its competing phases. In our tests, the formation energies of CoSb, Co₂P, Zr₂Co, HfCo₂, FeGe, FeSi and Cr₃Si lay about 0.1 to 0.2 eV per atom above measured ones, but those of Pt's alloys with Cr or Fe (CrPt₃, FePt, FePt₃ and Fe₃Pt) lay about as far below.", "r²SCAN can give a metal moments that are too large, or that the real one lacks, and can choose the wrong order."], "caution": "Some of these results are doubtful; see the notes after them.", "structure": {"cell": {"a": 3.006, "c": 16.189}, "sites": [["Zr", "1a", 0, 0, 0], ["Ti", "1d", 0.5, 0.5, 0.5], ["Ti", "2h", 0.5, 0.5, 0.1326], ["Ti", "2h", 0.5, 0.5, 0.3162], ["Co", "2g", 0, 0, 0.2249], ["Co", "2g", 0, 0, 0.4081]], "relaxed_in": "r²SCAN", "before_relaxation": {"source": "a calculated one from the Alexandria database", "space_group": "P4/mmm", "cell": {"a": 3.02, "c": 15.809}, "sites": [["Zr", "1a", 0, 0, 0], ["Ti", "1d", 0.5, 0.5, 0.5], ["Ti", "2h", 0.5, 0.5, 0.1339], ["Ti", "2h", 0.5, 0.5, 0.3166], ["Co", "2g", 0, 0, 0.2274], ["Co", "2g", 0, 0, 0.409]]}}, "values": {"formation_energy_eV_per_atom": -0.298, "energy_above_hull_meV_per_atom": 28, "cohesive_energy_eV_per_atom": 5.1, "band_gap_eV": 0.0, "states_at_fermi_level_per_eV_per_atom": 0.69, "unenhanced_sommerfeld_coefficient_mJ_per_K2_per_mol_of_atoms": 1.63, "density_g_per_cm3": 6.43, "volume_Å3_per_atom": 14.63, "magnetic_order": "ferromagnetic", "kind_of_order_is_decided_in_this_method": false, "net_moment_μB_per_formula_unit": 3.51, "dimensions_of_bonding": 3, "is_polar": false, "nearest_neighbours_Å": {"Ti–Co": 2.59, "Zr–Zr": 3.01}, "neighbours": {"Zr": "4 Zr at 3.01 Å and 8 Ti at 3.02 Å [cuboctahedron]", "Ti1": "8 Co at 2.59 Å and 6 Ti (2 at 2.97 and 4 at 3.01 Å)", "Ti2": "4 Co at 2.60 Å, 5 Ti (1 at 2.97 and 4 at 3.01 Å) and 4 Zr at 3.02 Å", "Ti3": "8 Co at 2.59 Å and 6 Ti (2 at 2.97 and 4 at 3.01 Å)", "Co1": "8 Ti (4 at 2.59 and 4 at 2.60 Å) and 5 Co (1 at 2.97 and 4 at 3.01 Å)", "Co2": "8 Ti at 2.59 Å and 6 Co (2 at 2.97 and 4 at 3.01 Å)"}, "shortest_distances_of_other_pairs_Å": {"Zr–Co": 3.64}, "lowest_mixture_of_other_formulas": [{"formula": "TiCo", "space_group": "Pm-3m", "share_of_atoms": 0.8, "formation_energy_eV_per_atom": -0.408, "structure_is_from": "the Materials Project"}, {"formula": "Ti", "share_of_atoms": 0.1}, {"formula": "Zr", "share_of_atoms": 0.1}], "energy_above_that_mixture_meV_per_atom": 28}, "notes_on_the_results": {"notes": ["The magnetic order is undecided, since the lowest states are too close to rank with confidence."]}, "run_times": {"relaxation_and_ground_state": ["The learned potential PET-OMat, first guess at the structure, which DFT may not use (10 atoms): 10 s on 4 vCPUs (AMD EPYC).", "r²SCAN single point, 9 runs (10 atoms): from 10 s (256 k-points, light settings) to 37 s (576 k-points, spin-polarised) on 4 vCPUs (AMD EPYC), summing to 3.2 min.", "r²SCAN single point, 23 runs (spin-polarised): from 11 s (20 atoms, 128 k-points, light settings) to 1.9 min (40 atoms, 144 k-points) on 16 vCPUs (AMD EPYC), summing to 8.7 min.", "r²SCAN relaxation, 4 runs (spin-polarised): from 18 s (10 atoms, 324 k-points, 6 steps) to 2.8 min (40 atoms, 144 k-points, 4 steps) on 16 vCPUs (AMD EPYC), summing to 5.9 min.", "r²SCAN single point (10 atoms, 256 k-points, spin-polarised, light settings): 41 s on 4 vCPUs (AMD EPYC).", "r²SCAN single point with band energies (10 atoms, 576 k-points, bands at 169 k-points, spin-polarised): 26 s on 16 vCPUs (AMD EPYC).", "Together these used 4.3 vCPU-hours."]}}